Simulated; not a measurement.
{"formula": "Ba3HfTi2O9", "space_group": "P-3m1", "property": "Bader charges", "method": {"name": "r²SCAN, with Bader's analysis of the density", "program": "our DFT code", "known_error": "In our tests on over 100 crystals, our DFT code's and VASP's mean charges of an element differed by 0.01 e in the median, and by about 0.3 e at most, in perchlorates, where our DFT code's match a calculation with all the electrons."}, "notes": ["A Bader charge is not an oxidation state: in a salt it's usually smaller, and in an alloy it also counts how the atoms share the space.", "Our own script averages the atoms' charges, and gives any maximum of the density on a bond between two like atoms of a non-metal or metalloid to those atoms.", "The values leave out spin–orbit coupling.", "The remaining notes are on the crystal's structure and ground state.", "The gap in r²SCAN is typically 20 to 30% too narrow, by our tests."], "values": {"mean_charges_e": {"Ba": 1.57, "Hf": 2.65, "Ti": 2.34, "O": -1.34}, "mean_basin_volumes_Å3": {"Ba": 20.8, "Hf": 9.7, "Ti": 7.0, "O": 12.6}}, "structure": {"cell": {"a": 5.73, "c": 7.025}, "sites": [["Ba", "1a", 0, 0, 0], ["Ba", "2d", "1/3", "2/3", 0.3279], ["Hf", "1b", 0, 0, 0.5], ["Ti", "2d", "1/3", "2/3", 0.8366], ["O", "3e", 0.5, 0, 0], ["O", "6i", 0.1712, 0.8288, 0.6729]], "relaxed_in": "r²SCAN", "starting_structure": "a calculated one from the Alexandria database"}, "ground_state": {"method": "r²SCAN", "program": "our DFT code", "energy_above_hull_meV_per_atom": 8, "magnetic_order": "none"}, "run_times": {"this_property": ["Our DFT code, r²SCAN single point with Bader charges (15 atoms, 243 k-points): 30 s on 4 vCPUs (AMD EPYC)."]}}